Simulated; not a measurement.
{"formula": "Cs3Ga2F9", "space_group": "P6_3/mmc", "property": "infrared spectrum", "method": {"name": "r²SCAN, from the harmonic vibrations at Γ and the Born charges", "program": "dft", "known_error": "In our tests of r²SCAN on 200 measured infrared and Raman lines of 41 crystals, half of the frequencies were within 1.6% and nine in ten within 7%, soft ones worst, but no intensity was compared with a measurement."}, "notes": ["By symmetry, the optical modes are 5A1g + 6E1g + 8E2g, seen in Raman spectra alone; 5A2u + 7E1u, seen in infrared spectra alone; and A1u + 2A2g + 6B1g + 2B1u + B2g + 5B2u + 6E2u, seen in neither.", "Only a few kinds of bond are examined in naming a mode's motion, so it may also stretch others.", "The lines are at their harmonic, transverse frequencies. Stability away from Γ wasn't calculated. Intensities are areas, averaged over directions and for a mole of the formula as it's written. A relative one has the largest as 100, and is null where symmetry forbids the line. Brackets give the direction of the field that is absorbed. Only the main shares of the kinetic energy are given.", "The remaining notes are on the crystal's structure and ground state.", "The gap of a halide in r²SCAN is typically 25 to 35% too narrow, by our tests."], "values": {"infrared_active_lines": 12, "strongest_line_cm-1": 532, "its_intensity_km_per_mol": 886, "total_intensity_km_per_mol": 2489, "highest_polar_longitudinal_frequency_cm-1": 573, "lines": [{"frequency_cm-1": 35, "symmetry": "E2g", "relative_intensity": null, "raman_active": true, "kinetic_energy": "Cs 51%, F 27%, Ga 21%"}, {"frequency_cm-1": 39, "symmetry": "E2u", "relative_intensity": null, "raman_active": false, "kinetic_energy": "Cs 79%"}, {"frequency_cm-1": 46, "symmetry": "B1g", "relative_intensity": null, "raman_active": false, "kinetic_energy": "Cs 69%, Ga 17%"}, {"frequency_cm-1": 53, "symmetry": "A1g", "relative_intensity": null, "raman_active": true, "kinetic_energy": "Cs 100%"}, {"frequency_cm-1": 56, "symmetry": "B1g", "relative_intensity": null, "raman_active": false, "kinetic_energy": "Cs 76%"}, {"frequency_cm-1": 61, "symmetry": "B2u", "relative_intensity": null, "raman_active": false, "kinetic_energy": "Cs 98%"}, {"frequency_cm-1": 62, "symmetry": "E1g", "relative_intensity": null, "raman_active": true, "kinetic_energy": "Cs 85%"}, {"frequency_cm-1": 62, "symmetry": "A2u (∥ c)", "relative_intensity": 6, "raman_active": false, "kinetic_energy": "Cs 68%, F 19%"}, {"frequency_cm-1": 65, "symmetry": "E1u (⊥ c)", "relative_intensity": 4, "raman_active": false, "kinetic_energy": "Cs 91%"}, {"frequency_cm-1": 71, "symmetry": "E2g", "relative_intensity": null, "raman_active": true, "kinetic_energy": "Cs 96%"}, {"frequency_cm-1": 82, "symmetry": "A2u (∥ c)", "relative_intensity": 1, "raman_active": false, "kinetic_energy": "Cs 74%, Ga 18%"}, {"frequency_cm-1": 86, "symmetry": "A2g", "relative_intensity": null, "raman_active": false, "kinetic_energy": "F 100%", "motion": "turns Ga₂F₉ groups"}, {"frequency_cm-1": 89, "symmetry": "B1g", "relative_intensity": null, "raman_active": false, "kinetic_energy": "Cs 53%, Ga 32%"}, {"frequency_cm-1": 93, "symmetry": "E2u", "relative_intensity": null, "raman_active": false, "kinetic_energy": "F 58%, Cs 21%, Ga 21%", "motion": "turns Ga₂F₉ groups"}, {"frequency_cm-1": 93, "symmetry": "E1g", "relative_intensity": null, "raman_active": true, "kinetic_energy": "F 56%, Ga 29%", "motion": "turns Ga₂F₉ groups"}, {"frequency_cm-1": 93, "symmetry": "B1u", "relative_intensity": null, "raman_active": false, "kinetic_energy": "F 100%", "motion": "turns Ga₂F₉ groups"}, {"frequency_cm-1": 94, "symmetry": "E2g", "relative_intensity": null, "raman_active": true, "kinetic_energy": "Cs 52%, F 29%, Ga 20%"}, {"frequency_cm-1": 96, "symmetry": "E1u (⊥ c)", "relative_intensity": 21, "raman_active": false, "kinetic_energy": "Cs 52%, F 29%, Ga 20%"}, {"frequency_cm-1": 119, "symmetry": "B2g", "relative_intensity": null, "raman_active": false, "kinetic_energy": "F 100%", "motion": "bends Ga₂F₉ groups"}, {"frequency_cm-1": 125, "symmetry": "A1u", "relative_intensity": null, "raman_active": false, "kinetic_energy": "F 100%", "motion": "bends Ga₂F₉ groups"}, {"frequency_cm-1": 146, "symmetry": "E2u", "relative_intensity": null, "raman_active": false, "kinetic_energy": "F 57%, Ga 43%"}, {"frequency_cm-1": 149, "symmetry": "E1g", "relative_intensity": null, "raman_active": true, "kinetic_energy": "F 63%, Ga 37%"}, {"frequency_cm-1": 152, "symmetry": "E2g", "relative_intensity": null, "raman_active": true, "kinetic_energy": "F 99%", "motion": "bends Ga₂F₉ groups"}, {"frequency_cm-1": 158, "symmetry": "E1u (⊥ c)", "relative_intensity": 4, "raman_active": false, "kinetic_energy": "F 99%", "motion": "bends Ga₂F₉ groups"}, {"frequency_cm-1": 189, "symmetry": "A2g", "relative_intensity": null, "raman_active": false, "kinetic_energy": "F 100%", "motion": "bends Ga₂F₉ groups"}, {"frequency_cm-1": 189, "symmetry": "B1u", "relative_intensity": null, "raman_active": false, "kinetic_energy": "F 100%", "motion": "bends Ga₂F₉ groups"}, {"frequency_cm-1": 197, "symmetry": "E1g", "relative_intensity": null, "raman_active": true, "kinetic_energy": "F 100%", "motion": "bends Ga₂F₉ groups"}, {"frequency_cm-1": 209, "symmetry": "B2u", "relative_intensity": null, "raman_active": false, "kinetic_energy": "F 60%, Ga 39%", "motion": "bends Ga₂F₉ groups"}, {"frequency_cm-1": 211, "symmetry": "A1g", "relative_intensity": null, "raman_active": true, "kinetic_energy": "F 58%, Ga 42%", "motion": "bends Ga₂F₉ groups"}, {"frequency_cm-1": 212, "symmetry": "E2g", "relative_intensity": null, "raman_active": true, "kinetic_energy": "F 95%", "motion": "bends Ga₂F₉ groups"}, {"frequency_cm-1": 213, "symmetry": "E2u", "relative_intensity": null, "raman_active": false, "kinetic_energy": "F 100%", "motion": "bends Ga₂F₉ groups"}, {"frequency_cm-1": 222, "symmetry": "E1u (⊥ c)", "relative_intensity": 6, "raman_active": false, "kinetic_energy": "F 95%", "motion": "bends Ga₂F₉ groups"}, {"frequency_cm-1": 226, "symmetry": "A2u (∥ c)", "relative_intensity": 40, "raman_active": false, "kinetic_energy": "F 72%, Ga 26%", "motion": "bends Ga₂F₉ groups"}, {"frequency_cm-1": 287, "symmetry": "B1g", "relative_intensity": null, "raman_active": false, "kinetic_energy": "F 91%", "motion": "bends Ga₂F₉ groups"}, {"frequency_cm-1": 295, "symmetry": "B2u", "relative_intensity": null, "raman_active": false, "kinetic_energy": "F 58%, Ga 42%", "motion": "bends Ga₂F₉ groups"}, {"frequency_cm-1": 302, "symmetry": "E1u (⊥ c)", "relative_intensity": 47, "raman_active": false, "kinetic_energy": "F 75%, Ga 25%", "motion": "bends Ga₂F₉ groups"}, {"frequency_cm-1": 302, "symmetry": "E2g", "relative_intensity": null, "raman_active": true, "kinetic_energy": "F 75%, Ga 25%", "motion": "bends Ga₂F₉ groups"}, {"frequency_cm-1": 305, "symmetry": "E1g", "relative_intensity": null, "raman_active": true, "kinetic_energy": "F 94%"}, {"frequency_cm-1": 306, "symmetry": "E2u", "relative_intensity": null, "raman_active": false, "kinetic_energy": "F 94%"}, {"frequency_cm-1": 310, "symmetry": "A1g", "relative_intensity": null, "raman_active": true, "kinetic_energy": "F 61%, Ga 39%", "motion": "bends Ga₂F₉ groups"}, {"frequency_cm-1": 348, "symmetry": "E2g", "relative_intensity": null, "raman_active": true, "kinetic_energy": "F 100%", "motion": "stretches Ga–F"}, {"frequency_cm-1": 348, "symmetry": "E1u (⊥ c)", "relative_intensity": 0, "raman_active": false, "kinetic_energy": "F 100%", "motion": "stretches Ga–F"}, {"frequency_cm-1": 382, "symmetry": "A2u (∥ c)", "relative_intensity": 38, "raman_active": false, "kinetic_energy": "F 81%, Ga 19%", "motion": "stretches Ga–F"}, {"frequency_cm-1": 430, "symmetry": "B1g", "relative_intensity": null, "raman_active": false, "kinetic_energy": "F 76%, Ga 23%", "motion": "stretches Ga–F"}, {"frequency_cm-1": 470, "symmetry": "A1g", "relative_intensity": null, "raman_active": true, "kinetic_energy": "F 94%", "motion": "stretches Ga–F symmetrically"}, {"frequency_cm-1": 470, "symmetry": "B2u", "relative_intensity": null, "raman_active": false, "kinetic_energy": "F 95%", "motion": "stretches Ga–F symmetrically"}, {"frequency_cm-1": 525, "symmetry": "E1g", "relative_intensity": null, "raman_active": true, "kinetic_energy": "F 77%, Ga 23%", "motion": "stretches Ga–F antisymmetrically"}, {"frequency_cm-1": 528, "symmetry": "E2g", "relative_intensity": null, "raman_active": true, "kinetic_energy": "F 74%, Ga 26%", "motion": "stretches Ga–F antisymmetrically"}, {"frequency_cm-1": 528, "symmetry": "E2u", "relative_intensity": null, "raman_active": false, "kinetic_energy": "F 77%, Ga 23%", "motion": "stretches Ga–F antisymmetrically"}, {"frequency_cm-1": 532, "symmetry": "E1u (⊥ c)", "relative_intensity": 100, "raman_active": false, "kinetic_energy": "F 73%, Ga 27%", "motion": "stretches Ga–F antisymmetrically"}, {"frequency_cm-1": 550, "symmetry": "A2u (∥ c)", "relative_intensity": 13, "raman_active": false, "kinetic_energy": "F 95%", "motion": "stretches Ga–F symmetrically"}, {"frequency_cm-1": 560, "symmetry": "B1g", "relative_intensity": null, "raman_active": false, "kinetic_energy": "F 91%", "motion": "stretches Ga–F symmetrically"}, {"frequency_cm-1": 573, "symmetry": "A1g", "relative_intensity": null, "raman_active": true, "kinetic_energy": "F 86%", "motion": "stretches Ga–F symmetrically"}, {"frequency_cm-1": 577, "symmetry": "B2u", "relative_intensity": null, "raman_active": false, "kinetic_energy": "F 86%", "motion": "stretches Ga–F symmetrically"}]}, "structure": {"cell": {"a": 6.309, "c": 14.702}, "sites": [["Cs", "2c", "1/3", "2/3", 0.25], ["Cs", "4f", "1/3", "2/3", 0.5665], ["Ga", "4e", 0, 0, 0.1533], ["F", "6h", 0.8695, 0.739, 0.25], ["F", "12k", 0.1481, 0.2962, 0.0955]], "relaxed_in": "r²SCAN", "starting_structure": "a calculated one from the Materials Cloud three-dimensional crystals database, as copied in the data set Massive Atomic Diversity"}, "ground_state": {"method": "r²SCAN", "program": "dft", "energy_above_hull_meV_per_atom": 0, "magnetic_order": "none"}, "notes_on_the_results": {"notes": ["The Born charges, as means over directions and each element's atoms, are 1.35 for Cs, 2.85 for Ga and −1.08 for F. A line's dipole needn't follow from the mean Born charges, since their principal values run from −1.41 to −0.88 for F."]}, "run_times": {"this_property": ["r²SCAN DFPT Γ-point phonons, permittivity and Born charges with their ground state (28 atoms, 32 k-points, further k-points of its own for the field's response): 65 s on 16 vCPUs (AMD EPYC)."]}}